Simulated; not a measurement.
{"formula": "HgZn2Se3", "space_group": "Cc", "property": "point defect", "of": {"defect": "Al on Zn's site", "site": ["Zn", "4a", 0.0025, 0.417, 0.0037]}, "method": {"name": "r²SCAN+rVV10 supercell at one k-point, searched from several starting structures in PBEsol, corrected for its size, and set against HSE06's band edges", "program": "VASP 6.6.1, with our DFT code for the band edges and the permittivity, and pydefect 0.10.1 for the correction", "known_error": "Twenty donors' levels were 0.15 eV from measured ones on average, but the seven deeper than 0.1 eV were 0.4 off and the worst 1.4; formation energies were 0.5 eV off for Schottky and Frenkel pairs, nearly all in halides, and a like calculation of neutral oxygen vacancies was 0.8 eV off."}, "notes": ["Charges from +1 to −1 were calculated, in a supercell of 48 atoms whose images lie 10.8 Å apart. There, at one mean-value k-point, away from Γ, VASP relaxed twelve defect structures with PBEsol, and then, with r²SCAN+rVV10, the best at each charge that the defect held. A relaxation stops, often at its first step in the second functional, once it is predicted to gain under 4 meV more in the first or 8 meV in the second, and that gain is counted. One that runs out of steps may have up to 50 meV left. The size correction (after Kumagai and Oba) uses a static permittivity of 12.6 to 13.4 by axis. Of two sites it is on the one that is lowest at a charge of +1, by 0.02 eV in PBEsol. Its other charges were started only there, and on another site its levels may differ.", "Only the nearest neighbours are listed, so longer bonds may be left out.", "The remaining notes are on the crystal's structure and ground state.", "Without spin–orbit coupling, a narrow gap in r²SCAN+rVV10 of a compound of Sb, Te, Hg or Tl can be too wide as well as too narrow.", "With spin–orbit coupling a gap in r²SCAN+rVV10 is usually too narrow, so it needn't be nearer the real one than the gap without."], "caution": "Some of these results are doubtful; see the notes after them.", "structure": {"cell": {"a": 7.094, "b": 12.335, "c": 7.073, "beta": 109.09}, "sites": [["Hg", "4a", 0, 0.0873, 0], ["Zn", "4a", 0.0025, 0.417, 0.0037], ["Zn", "4a", 0.0034, 0.2545, 0.5056], ["Se", "4a", 0.1055, 0.4184, 0.3698], ["Se", "4a", 0.1379, 0.2629, 0.8726], ["Se", "4a", 0.1405, 0.0947, 0.3961]], "relaxed_in": "r²SCAN+rVV10", "starting_structure": "a calculated one from the Alexandria database"}, "values": {"host_band_gap_eV": 1.44, "stable_charges": [1, 0], "transition_levels": [{"charges": "+1/0", "above_valence_band_eV": 1.43, "below_conduction_band_eV": 0.01, "kind": "shallow donor"}], "formation_energy_with_fermi_level_at_valence_band_top_eV": {"+1": -0.84, "0": 0.58}, "formation_energy_with_fermi_level_in_mid_gap_eV": -0.13, "growth_for_these_energies": {"favours_the_defect": "most", "chemical_potentials_from_elements_at_0_K_eV": {"Al": -1.83, "Zn": -1.15}, "in_equilibrium_with": ["the phases into which the crystal would decompose, in its place", "elemental Hg", "solid HgSe from the Materials Project", "solid ZnSe from the Materials Project", "solid HgAl₂Se₄ from the Materials Project"]}}, "ground_state": {"method": "r²SCAN+rVV10", "program": "our DFT code", "energy_above_hull_meV_per_atom": 15, "magnetic_order": "none"}, "notes_on_the_results": {"notes": ["Aligned by the mean electrostatic potential, HSE06's valence-band top lies 0.29 eV below r²SCAN+rVV10's, and its conduction-band bottom 0.28 eV above r²SCAN+rVV10's, whose gap is 0.87 eV with the supercell's settings. These values leave out spin–orbit coupling, which narrows the ground state's gap by 0.11 eV. Unless it is said below, a deep level stays put while those edges move, so its depth changes by that edge's shift.", "The level (+1/0) is shallow: no deeper state of its electron was found by a search that began in PBEsol, and a hydrogen-like model with a calculated band mass of 0.099 free-electron masses binds it by under 0.01 eV.", "At a charge of +1, it has 4 Se at 2.39 to 2.41 Å, where Zn had 4 Se at 2.44 Å.", "These energies put the crystal 15 meV per atom above its competing phases of other formulas, which is within the functional's error, so it is taken as level with them, which narrows the chemical potentials' range or fixes them.", "At a charge of −1 the extra electrons spread widely from each of the search's usual starting structures that settled in PBEsol, whose conduction band lies too low. So four distorted starting structures were relaxed again at a k-point where that band lies 0.49 eV higher. The lowest structure that kept those electrons localised was relaxed in r²SCAN+rVV10 at the usual k-point, and kept them there too.", "With the Fermi level at the valence-band top, the formation energy is 3.59 eV at a charge of −1. By these runs that charge is never stable, and in a larger cell the defect may not keep it.", "With the Fermi level less than 0.84 eV above the valence-band top its energy is below zero, so it would form until it had pushed the Fermi level back."]}, "run_times": {"this_property": ["Our DFT code, r²SCAN single point, 2 runs (12 atoms): 14 s (36 k-points) and 34 s (135 k-points) on 4 vCPUs (AMD EPYC).", "Our DFT code, r²SCAN single point with band energies (12 atoms, 100 k-points, bands at 150 k-points): 22 s on 16 vCPUs (AMD EPYC).", "Our DFT code, r²SCAN single point with band energies, 2 runs (12 atoms): 22 s (4×4×4 k-mesh, bands at 4 k-points) and 26 s (100 k-points, bands at 5 k-points) on 4 vCPUs (AMD EPYC).", "Our DFT code, HSE06 single point (12 atoms, 4×4×4 k-mesh): 2.6 min on 16 vCPUs (AMD EPYC).", "Our DFT code, r²SCAN DFPT Γ-point phonons, permittivity and Born charges with their ground state (12 atoms, 100 k-points, further k-points of its own for the field's response): 3.1 min on 16 vCPUs (AMD EPYC).", "pydefect, finite-size charge corrections, 12 runs: 2 to 3 s each on 4 vCPUs, summing to 25 s.", "Its runs, timed or not, include those on the perfect crystal, and any on an element, but not those behind its hull of competing phases."]}}